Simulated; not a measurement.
{"formula": "CeNiP", "space_group": "P6_3/mmc", "property": "optical response and colour of a metal", "method": {"name": "r²SCAN", "program": "dft", "known_error": "In our tests on 21 metals, its reflectance near 633 nm missed the measured one by 4 percentage points in the median, but by 19 to 28 in copper, TiN and AuAl₂, and in an earlier test by 38 in VN."}, "notes": ["The spectrum is that of independent particles, without local fields or spin–orbit coupling. The free electrons' damping isn't calculated, but taken as 0.1 eV. The transitions between bands are smeared by 0.1 eV, and their lifetimes, which would smooth peaks and dips, are left out.", "A reflectance is a flat surface's at normal incidence, and the colour is that of its mirror reflection in daylight. They and ε are means over polarisations. The film is free-standing and has that mean ε, and the sunlight is AM1.5G. The sphere is far smaller than the wavelength, and a value for a range is a mean over photon energy.", "These are the figures of the magnetic order that is given, and can change much with that order. The plasma energy and colour can be far off if the moments are false. Correlation, which makes the electrons of a narrow f band heavier, is left out, so the real plasma energies are probably lower. r²SCAN misplaces the f levels of Ce, so the transitions from or to them are unreliable.", "The lowest plasmon is taken as the first energy at which ε₁ rises through zero with an ε₂ under 2, or under 5 if that zero is sharp. The strongest peak of energy loss can lie far higher. Over 8 eV ε₁ often grazes zero, so the plasmon can be many eV wide, and another zero could have counted. Its energy hasn't been tested against measurement.", "The remaining notes are on the crystal's structure and ground state.", "r²SCAN leaves the 4f electron of trivalent Ce at the Fermi level, which can make an insulator a metal. A partly filled 4f shell has several states in r²SCAN, and a calculation can end in one that is up to 0.1 eV per atom above the lowest.", "r²SCAN can give a metal moments that are too large, or that the real one lacks, and can choose the wrong order."], "values": {"unscreened_plasma_energy_of_free_electrons_eV": 1.25, "least_unscreened_plasma_energy_over_polarisations_eV": 0.77, "polarisation_of_plasmon_and_onset": "across c", "lowest_plasmon_eV": 15.82, "interband_onset_eV": null, "reflectance_percent": {"450 nm": 41, "550 nm": 47, "633 nm": 47, "650 nm": 47}, "permittivity_at_633_nm": {"ε1": 4.5, "ε2": 16}, "interband_ε2": {"0.5 eV": 18, "0.75 eV": 18, "1 eV": 21, "1.25 eV": 27, "1.5 eV": 26, "2 eV": 16, "3 eV": 9.3, "5 eV": 8.8}, "colour_CIELAB": {"L*": 74, "a*": -3, "b*": 6, "C*": 6}, "sunlight_absorbed_by_an_opaque_piece_percent": 52, "daylight_through_a_10_nm_film_percent": 29, "width_of_hyperbolic_range_eV": 0.0, "absorption_of_a_small_sphere_in_water_um2_per_um3": {"400 to 700 nm": 17, "700 to 1350 nm": 4.3}, "mean_interband_ε2_from_800_to_2500_nm": 22}, "structure": {"cell": {"a": 3.944, "c": 16.009}, "sites": [["Ce", "2a", 0, 0, 0], ["Ce", "2b", 0, 0, 0.25], ["Ni", "4f", "1/3", "2/3", 0.1248], ["P", "4f", "1/3", "2/3", 0.6261]], "relaxed_in": "r²SCAN", "starting_structure": "a calculated one from the Materials Project"}, "ground_state": {"method": "r²SCAN", "program": "dft", "energy_above_hull_meV_per_atom": 7, "magnetic_order": "ferromagnetic"}, "notes_on_the_results": {"notes": ["The free electrons' plasma energy is 1.25 eV (1.4 across c and 0.8 along c). The plasmon is given for light polarised across c, where the crystal conducts best. That polarisation's ε₁ first rises through zero at 0.30 eV, but with an ε₂ of 33 that is too damped to count as a plasmon. The lowest zero that is sharp, or has little loss, is the plasmon at 15.82 eV.", "Up to 8 eV, the mean ε₂ of the transitions between bands has local peaks of 27 at 1.3 eV and 10 at 4.5 eV. For light polarised across c, the ε₂ of the transitions between bands is already over 1 at 0.3 eV, the lowest energy that is looked at, so no onset is given. A clear window, in which it stays under 1 just above the plasmon, is looked for only where the plasmon lies under 5 eV.", "At 633 nm, depending on the polarisation, it reflects 50% across c and 41% along c, a contrast of 9 points.", "The absorption of a small sphere of it in water has no strong, clear peak between 0.5 and 5 eV, but rises to 43 μm² per μm³ by 5 eV. The sphere's plasmon needs ε₁ near −3.5 and a small ε₂.", "From 6.88 eV to 7.32 eV, ε₁ is negative for one polarisation and positive for another. But to count as hyperbolic it has to be larger in size than ε₂ in both, and no such range is 0.05 eV wide. Within that stretch it comes nearest at 7.08 eV, where ε is 1.1 + 7.8i across c and −0.63 + 8.0i along c.", "The remaining notes are on the crystal's structure and ground state.", "The crystal lies 7 meV per atom above another structure of this formula, in space group P6_3/mmc too but with its atoms arranged differently."]}, "run_times": {"this_property": ["r²SCAN single point with independent-particle optics (12 atoms, 507 k-points, 132 empty bands, spin-polarised): 26 min on 16 vCPUs (AMD EPYC)."]}}